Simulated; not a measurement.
{"formula": "La4ZnGa2", "space_group": "R-3m", "property": "electric field gradients and quadrupole couplings", "method": {"name": "r²SCAN", "program": "dft", "known_error": "In our tests on 74 crystals, 83 quadrupole couplings of various elements lay typically 10% from the measured ones, and within 25% four times in five, though small ones can be far off."}, "notes": ["The gradients are for atoms at rest. Vzz is the tensor's principal value of largest size. A coupling is the size of eQVzz/h, for the isotope's tabulated quadrupole moment Q (Stone, IAEA, INDC(NDS)-0833, 2021). A site's number counts its element's sites in the structure's order."], "caution": "Some of these results are doubtful; see the notes after them.", "values": {"sites": {"La1": {"Vzz_1e21_V_per_m2": -5.51, "asymmetry": 0.0, "isotope": "139La", "quadrupole_coupling_size_MHz": 27.5, "highest_NQR_line_MHz": 5.88}, "La2": {"Vzz_1e21_V_per_m2": 3.3, "asymmetry": 0.0, "isotope": "139La", "quadrupole_coupling_size_MHz": 16.4, "highest_NQR_line_MHz": 3.52}, "Zn": {"Vzz_1e21_V_per_m2": -0.53, "asymmetry": 0.0, "isotope": "67Zn", "quadrupole_coupling_size_MHz": 1.57, "highest_NQR_line_MHz": 0.471}, "Ga": {"Vzz_1e21_V_per_m2": -0.15, "asymmetry": 0.0, "Vzz_axis": "along c (towards a neighbouring La)", "isotope": "69Ga", "quadrupole_coupling_size_MHz": 0.635, "highest_NQR_line_MHz": 0.318}}}, "structure": {"cell": {"a": 5.281, "c": 25.559}, "sites": [["La", "6c", 0, 0, 0.1273], ["La", "6c", 0, 0, 0.3784], ["Zn", "3a", 0, 0, 0], ["Ga", "6c", 0, 0, 0.2513]], "relaxed_in": "r²SCAN", "starting_structure": "a calculated one from the Alexandria database"}, "ground_state": {"method": "r²SCAN", "program": "dft", "energy_above_hull_meV_per_atom": 66, "magnetic_order": "none"}, "notes_on_the_results": {"notes": ["By Löwdin's projections, Ga's p orbital along the axis of Vzz holds 0.83 electrons, and the two across it 0.83 each on average. These counts move charge from anions to cations, so they compare only between sites with like neighbours, and to about 0.03 electron. In our tests an imbalance of under 0.2 electron followed the gradient poorly.", "At La1, La2 and Zn, a coarser mesh of k-points may change the gradient by up to a quarter, or by 0.04 × 10²¹ V/m² where it is small."]}, "run_times": {"this_property": ["r²SCAN single point with electric field gradients (7 atoms, 2,048 k-points): 14 s on 16 vCPUs (AMD EPYC).", "r²SCAN single point with electric field gradients (7 atoms, 864 k-points): 24 s on 4 vCPUs (AMD EPYC).", "r²SCAN single point (7 atoms, 500 k-points): 25 s on 4 vCPUs (AMD EPYC).", "Together these used 7.0 vCPU-minutes."]}}